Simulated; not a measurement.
{"formula": "Mn2Pd3Au6", "space_group": "C2/m", "property": "magnetic moments under pressure", "method": {"name": "r²SCAN, from cells of slightly less and more volume with the shape and atoms relaxed, at 0 K", "program": "dft", "known_error": "In our tests of r²SCAN on three strongly magnetic metals, the net moment's fall with pressure was within 12% of the measured one in two of them, but three times too small in YFe₂, and in 29 crystals whose d ln m/d ln V was 1 or more, another meta-GGA found no magnetic order in half, and typically differed by a factor of two in the rest."}, "notes": ["The values leave out spin–orbit coupling.", "The remaining notes are on the crystal's structure and ground state.", "r²SCAN can give a metal moments that are too large, or that the real one lacks, and can choose the wrong order."], "structure": {"cell": {"a": 9.024, "b": 4.007, "c": 10.288, "beta": 105.2}, "sites": [["Mn", "4i", 0.1815, 0, 0.2751], ["Pd", "2a", 0, 0, 0], ["Pd", "4i", 0.0923, 0, 0.6382], ["Au", "4i", 0.2746, 0, 0.9045], ["Au", "4i", 0.3635, 0, 0.5442], ["Au", "4i", 0.4552, 0, 0.1836]], "relaxed_in": "r²SCAN", "starting_structure": "a guess, made by putting other elements into another crystal's structure, and relaxing or resizing it with learned potentials"}, "values": {"log_moment_slope_with_log_volume": 0.24, "hydrostatic_bulk_modulus_GPa": 152}, "ground_state": {"method": "r²SCAN", "program": "dft", "energy_above_hull_meV_per_atom": 12, "magnetic_order": "antiferromagnetic"}, "notes_on_the_results": {"notes": ["With 2% less and more volume (steps of 0.02 in ln V), and the shape and atoms relaxed, in the same magnetic order, the pressure changes by +3.22 and −2.88 GPa, which is a bulk modulus of 152 GPa. Each 1% of volume changes a by 0.32%, b by 0.35% and c by 0.33%, and the angles too.", "The integral of the spin density's size, which is 0.89 μB per atom, changes by −0.50% when squeezed and by +0.47% when stretched, so d ln m/d ln V is 0.24."]}, "run_times": {"this_property": ["r²SCAN relaxation in a fixed cell, 9 runs (22 atoms, 252 k-points, spin-polarised): from 73 s (1 step) to 2.6 min (3 steps) on 16 vCPUs (Intel Xeon), summing to 18 min."]}}